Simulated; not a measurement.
{"formula": "RbZn2NpCl8", "space_group": "R-3", "property": "magnetic ground state among collinear orders", "method": {"name": "r²SCAN+U (U = 1 eV on Np)", "program": "dft", "known_error": "Our tests don't give its error for the magnetic order of a compound of Np or Pu, and it can choose the wrong order, or give one to a crystal that really has none."}, "notes": ["The moments are spins alone, and a site's is that within a sphere whose radius is about 0.4 of its atom's shortest bond.", "The values with spin–orbit coupling rest on a further run, with no atom moved and the spins started along c. All the others leave it out. A small change in an actinide's spin doesn't show that the coupling matters little.", "The moments on neptunium are the spins alone, without the orbital moment, which opposes the spin and is usually as large or larger. The real moments on neptunium, and their order, may be quite different, or they may vanish."], "caution": "Some of these results are doubtful; see the notes after them.", "structure": {"cell": {"a": 6.436, "c": 28.526}, "sites": [["Rb", "3a", 0, 0, 0], ["Zn", "6c", 0, 0, 0.255], ["Np", "3b", 0, 0, 0.5], ["Cl", "6c", 0, 0, 0.3315], ["Cl", "18f", 0.0051, 0.3473, 0.558]], "relaxed_in": "r²SCAN+U (U = 1 eV on Np)", "starting_structure": "a calculated one from the Alexandria database"}, "values": {"magnetic_order": "ferromagnetic", "kind_of_order_is_decided_in_this_method": false, "net_moment_μB_per_formula_unit": 4.0, "magnetisation_T": 0.14, "site_moments_μB": {"Np": 3.72}, "with_spin_orbit": {"sizes_of_spin_moments_μB": {"Np": 3.59}, "net_spin_moment_μB_per_formula_unit": 3.88}, "without_it_on_the_same_k_points": {"sizes_of_spin_moments_μB": {"Np": 3.72}, "net_spin_moment_μB_per_formula_unit": 4.0}, "list_of_orders": [{"order": "spins opposed in 2/3 of the Np–Np pairs at 6.44 Å and 1/3 at 10.21 Å", "energy_meV_per_magnetic_atom": 0.0}, {"order": "parallel spins", "energy_meV_per_magnetic_atom": 0}, {"order": "spins opposed in 2/3 of the Np–Np pairs at 6.44 Å and 2/3 at 10.21 Å", "energy_meV_per_magnetic_atom": 0.0}, {"order": "spins opposed in none of the Np–Np pairs at 6.44 Å and all at 10.21 Å", "energy_meV_per_magnetic_atom": 0.3}]}, "ground_state": {"method": "r²SCAN+U", "program": "dft", "energy_above_hull_meV_per_atom": 47}, "notes_on_the_results": {"notes": ["By their coarse meshes of k-points, the list's energies can be several meV off.", "The lowest orders that were compared lie within 1 meV per magnetic atom of each other, so in this method the crystal would order only below about 10 K, if at all, unless other pairs of spins couple more strongly.", "The magnetic order is undecided, since the lowest states are too close to rank with confidence. One of them has opposed spins and no net moment, and the values are for another.", "This is the lowest state found from four collinear starts. The list's distances and energies, per Np, are from rougher runs with fewer k-points, on the structure relaxed from parallel spins. With the full k-points, and relaxed only where that promised a gain, the best other state lies within 0.1 meV per Np of it.", "The electrons with a U may settle in several states, and this is the lowest that a search found in this cell."]}}